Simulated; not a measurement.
{"formula": "Nb3CP", "space_group": "Cmcm", "property": "Bader charges", "method": {"name": "r²SCAN, with Bader's analysis of the density", "program": "our DFT code", "known_error": "In our tests on over 100 crystals, our DFT code's and VASP's mean charges of an element differed by 0.01 e in the median, and by about 0.3 e at most, in perchlorates, where our DFT code's match a calculation with all the electrons."}, "notes": ["Sites are numbered by element in the order of the structure's list, and are given only where an element's atoms differ by 0.05 e or more.", "A Bader charge is not an oxidation state: in a salt it's usually smaller, and in an alloy it also counts how the atoms share the space.", "Our own script averages the atoms' charges, and gives any maximum of the density on a bond between two like atoms of a non-metal or metalloid to those atoms.", "Electrons between the atoms, as in an electride, count as an atom's unless the density has a maximum there."], "structure": {"cell": {"a": 3.341, "b": 10.472, "c": 8.062}, "sites": [["Nb", "4c", 0, 0.0697, 0.25], ["Nb", "8f", 0, 0.364, 0.0586], ["C", "4a", 0, 0, 0], ["P", "4c", 0, 0.745, 0.25]], "relaxed_in": "r²SCAN", "starting_structure": "a calculated one, made by putting other elements into a structure from the Materials Project or the Crystallography Open Database and relaxing it with the learned potential PET-OMat"}, "values": {"mean_charges_e": {"Nb": 1.17, "C": -1.87, "P": -1.63}, "charges_of_unlike_sites_e": {"Nb1": 1.29, "Nb2": 1.11}, "mean_basin_volumes_Å3": {"Nb": 13.7, "C": 11.4, "P": 17.9}}, "ground_state": {"method": "r²SCAN", "program": "our DFT code", "energy_above_hull_meV_per_atom": 13, "magnetic_order": "none"}, "run_times": {"this_property": ["Our DFT code, r²SCAN single point with Bader charges (10 atoms, 600 k-points): 26 s on 4 vCPUs (AMD EPYC)."]}}